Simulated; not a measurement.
{"formula": "Ti2Nb2Mo3", "space_group": "C2/m", "property": "electric field gradients and quadrupole couplings", "method": {"name": "r²SCAN", "program": "dft", "known_error": "In our tests on 74 crystals, 83 quadrupole couplings of various elements lay typically 10% from the measured ones, and within 25% four times in five, though small ones can be far off."}, "notes": ["The gradients are for atoms at rest. Vzz is the tensor's principal value of largest size. A coupling is the size of eQVzz/h, for the isotope's tabulated quadrupole moment Q (Stone, IAEA, INDC(NDS)-0833, 2021). A site's number counts its element's sites in the structure's order."], "caution": "Some of these results are doubtful; see the notes after them.", "values": {"sites": {"Ti": {"Vzz_1e21_V_per_m2": -1.22, "asymmetry": 0.17, "isotope": "49Ti", "quadrupole_coupling_size_MHz": 7.29, "highest_NQR_line_MHz": 1.56}, "Nb": {"Vzz_1e21_V_per_m2": -1.5, "asymmetry": 0.39, "Vzz_axis": "along its bonds to Mo and Ti", "isotope": "93Nb", "quadrupole_coupling_size_MHz": 11.6, "highest_NQR_line_MHz": 1.91}, "Mo1": {"Vzz_1e21_V_per_m2": 3.07, "asymmetry": 0.6, "isotope": "95Mo", "quadrupole_coupling_size_MHz": 1.63, "highest_NQR_line_MHz": 0.461}, "Mo2": {"Vzz_1e21_V_per_m2": 3.18, "asymmetry": 0.37, "isotope": "95Mo", "quadrupole_coupling_size_MHz": 1.69, "highest_NQR_line_MHz": 0.494}}}, "structure": {"cell": {"a": 9.791, "b": 4.422, "c": 5.353, "beta": 96.62}, "sites": [["Ti", "4i", 0.4257, 0, 0.7199], ["Nb", "4i", 0.279, 0, 0.1617], ["Mo", "2a", 0, 0, 0], ["Mo", "4i", 0.1361, 0, 0.5794]], "relaxed_in": "r²SCAN", "starting_structure": "a calculated one from the Alexandria database"}, "ground_state": {"method": "r²SCAN", "program": "dft", "energy_above_hull_meV_per_atom": 4, "magnetic_order": "none"}, "notes_on_the_results": {"notes": ["By Löwdin's projections, Nb's d orbitals hold 4.40 electrons, and dxy + dx²−y² − (dxz + dyz)/2 − dz² is +0.02, with z along the axis of Vzz. These counts move charge from anions to cations, so they compare only between sites with like neighbours, and to about 0.03 electron. A positive imbalance makes Vzz more positive, but uneven p orbitals, which aren't counted, often outweigh it.", "At Ti, Mo1 and Mo2, a coarser mesh of k-points may change the gradient by up to a quarter, or by 0.04 × 10²¹ V/m² where it is small."]}, "run_times": {"this_property": ["r²SCAN single point with electric field gradients, 2 runs (7 atoms): 18 s (1,764 k-points) and 26 s (3,600 k-points) on 16 vCPUs (AMD EPYC).", "r²SCAN single point (7 atoms, 864 k-points): 15 s on 16 vCPUs (AMD EPYC).", "Together these used 16 vCPU-minutes."]}}